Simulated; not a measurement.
{"formula": "Tl2SeO4", "space_group": "Pnma", "property": "the elastic constants, and the bulk, shear and Young's moduli, in a hybrid", "method": {"name": "small strains in a hybrid, starting from the crystal as relaxed in B3LYP", "program": "dft", "run_in": "B3LYP", "in_general": "The crystal is strained slightly along each independent direction, in the hybrid that relaxed it and its own magnetic order. Each cell's atoms are relaxed on a coarse k-mesh, and r²SCAN's change of stress on a fine one corrects for that, except in a magnetic or correlated insulator, or where a strain nearly closes r²SCAN's gap. The moduli are Hill's means at 0 K. The DFT code relaxes the crystal and each strained cell's atoms, and gives the stresses. Our own scripts combine them and fit the constants."}, "values": {"bulk_modulus_in_GPa": null, "shear_modulus_in_GPa": null, "Young's_modulus_in_GPa": null}, "structure": {"cell": {"a": 8.371, "b": 6.037, "c": 11.874}, "sites": [["Tl", "4c", 0.0064, 0.25, 0.2263], ["Tl", "4c", 0.3077, 0.25, 0.93], ["Se", "4c", 0.306, 0.25, 0.5732], ["O", "4c", 0.2838, 0.25, 0.434], ["O", "4c", 0.4962, 0.25, 0.6098], ["O", "8d", 0.2205, 0.0222, 0.6224]], "relaxed_in": "B3LYP", "starting_structure": "a measured one from the Crystallography Open Database"}, "notes_on_the_results": {"notes": ["There are no elastic constants in B3LYP. The strained cells are first relaxed in r²SCAN, from B3LYP's structure. There a strain of about 1% moves atoms by up to 0.27 Å, too far for the stresses to be taken as linear in it. So in that functional, and at that lattice, the crystal is very soft along that motion, or unstable. Atoms of the site O2 move furthest, one of them roughly along [02−1], under the strain ε₁ = +1%, ε₄ = +1.5% (x along a and y in the plane of a and b)."]}, "run_times": {"this_calculation": ["r²SCAN relaxation in a fixed cell for the elastic constants, 7 runs (28 atoms, 36 k-points): from 37 s to 2.2 min (both of those: 9 steps) on 16 vCPUs, summing to 9.4 min."]}}